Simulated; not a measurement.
{"material": "amorphous Si₅₃B₂₆C₁₄N₇ at 2.042 g/cm³", "family": "covalent amorphous films", "design": {"base": "Si", "second": "B", "second_percent": 26, "third": "N", "third_percent": 7, "fourth": "C", "fourth_percent": 14, "packing": 82}, "nominal_atomic_percent": {"B": 26.0, "C": 14.0, "N": 7.0, "Si": 53.0}, "method": "One cell of this glass, which learned potentials quenched from the melt and DFT then relaxed. One cell's values scatter about the glass's. Springs hindered gas molecules from forming while it was hot, and where there is Si they also hinder any O from bonding to C or H. The density is an input. So fast a quench leaves far more dangling bonds than a real film has, and the composition may really crystallise or unmix. VASP then calculated the cells in r²SCAN+rVV10 at one k-point, without spin. A cell counts as relaxed if no force is over 0.15 eV/Å. A learned potential proposes how the ions follow a strain or a field, and directions in which it slides are pinned. That can leave one cell's modulus a fifth too high. The moduli are Voigt's averages, an upper bound. Neighbours are counted within 0.4 Å of the sum of their covalent radii but not across four-membered rings, and their means are over the atoms other than hydrogen. The mean bond length averages each kind of bond's median, and leaves out bonds to hydrogen. The formation energy is from the elements' crystals and molecules, whose runs had their own cutoff and k-meshes, with no correction. The electrons' responses are plain r²SCAN's. The spectrum is of independent electrons on a finer mesh, with the empty bands raised by HSE06's shift. The index is at 633 nm, from ε∞ in a finite field, with that spectrum's dispersion. A defect's absorption can pull a cell's index below √ε∞.", "check_against_measurements": {"summary": "Against measurements on deposited films, at their measured densities, this method's mean error, and its root-mean-square error in a change, were: Young's modulus 15% high and 31% (9 cases, and 4 with no value); index 31% high and 76% (10 cases, and 7 with no value); dielectric constant κ 4% low and 23% (13 cases, and 1 with no value). Over amorphous materials of all sorts, they were 1% high and 2% for 50 bond lengths, and 1% high and 13% for 53 coordination numbers. The index did no better than predicting no change. No formation energy or thermal conductivity was compared.", "properties": {"Young's modulus": {"bar": "missed, with an error in a change of 31%, against a bar of 22% and 143% for predicting no change", "least_change_taken_as_resolved": "37%"}, "dielectric constant κ": {"bar": "missed, with an error in a change of 23%, against a bar of 15% and 40% for predicting no change", "least_change_taken_as_resolved": "27%"}, "mean bond length": {"bar": "missed, with an error in a change of 2.7% among films, against a bar of 2% and 22% for predicting no change", "least_change_taken_as_resolved": "4%"}, "mean coordination number": {"bar": "missed, with an error in a change of 13% (15% among films), against a bar of 10% and 69% for predicting no change", "least_change_taken_as_resolved": "17%"}}, "failed": {"refractive index": "an error in a change of 76%, against a bar of 3.5% and 18% for predicting no change"}}, "atoms_in_the_cell": {"B": 27, "C": 14, "N": 7, "Si": 54}, "density_g_per_cm3": 2.042, "youngs_modulus_gpa": 111.75, "mean_coordination": 3.765, "mean_bond_length_angstrom": 2.04, "formation_energy_ev_per_atom": 0.276, "pressure_gpa": -5.828, "bulk_modulus_gpa": 65.137, "shear_modulus_gpa": 46.023, "hse06_gap_between_levels_at_gamma_ev": 0.411, "failures": ["It gave no response to a field. Its ε∞ was very uneven or far too large, as a level in the gap can make it, and is left out."], "structure_from_the_learned_potential": {"cubic_cell_side_angstrom": 11.905, "positions_angstrom": {"B": [[7.81, 4.687, 2.183], [11.181, 7.463, 9.682], [9.527, 0.571, 6.651], [10.987, 10.963, 4.706], [10.106, 0.524, 5.005], [10.244, 2.262, 1.914], [3.807, 6.504, 7.347], [6.191, 6.511, 4.611], [2.312, 3.305, 7.711], [8.815, 4.127, 6.185], [9.153, 11.37, 7.736], [8.419, 1.032, 5.381], [0.248, 0.493, 7.406], [6.369, 8.096, 6.688], [3.644, 6.933, 9.969], [5.914, 4.528, 4.564], [7.797, 2.658, 5.148], [9.07, 6.843, 9.636], [3.484, 4.111, 6.785], [8.124, 6.581, 11.036], [8.622, 4.938, 3.76], [11.002, 9.416, 11.491], [11.176, 11.782, 6.231], [2.836, 4.618, 8.597], [10.295, 8.505, 7.454], [6.861, 5.449, 3.444], [1.372, 4.014, 9.217]], "C": [[7.044, 7.736, 5.29], [4.103, 5.474, 6.225], [6.245, 3.08, 5.156], [6.996, 9.377, 10.218], [5.411, 9.323, 7.12], [11.874, 8.295, 10.786], [5.037, 5.622, 5.207], [4.22, 8.379, 9.925], [8.251, 5.558, 9.652], [3.657, 5.945, 8.796], [9.845, 7.951, 8.914], [6.18, 4.061, 8.169], [8.982, 3.72, 4.689], [0.491, 5.205, 9.175]], "N": [[9.333, 6.223, 4.164], [11.76, 6.202, 9.251], [9.62, 9.644, 11.31], [8.955, 10.603, 8.722], [9.811, 8.137, 6.172], [8.375, 5.441, 6.669], [6.531, 7.259, 7.909]], "Si": [[1.902, 9.827, 5.944], [3.444, 0.166, 1.425], [2.091, 3.19, 2.368], [0.832, 7.334, 0.284], [5.835, 8.647, 8.911], [0.826, 9.815, 9.901], [7.682, 9.201, 4.146], [5.385, 0.921, 7.981], [10.506, 2.155, 10.533], [8.8, 10.824, 0.441], [0.872, 10.48, 3.974], [4.743, 4.38, 9.292], [5.72, 4.294, 2.346], [2.949, 1.423, 11.249], [8.878, 5.481, 0.641], [7.279, 5.616, 8.07], [7.287, 9.456, 1.758], [11.862, 3.518, 1.376], [0.214, 10.974, 0.152], [8.22, 2.656, 1.637], [3.057, 9.665, 9.162], [2.85, 6.244, 11.752], [7.02, 2.467, 8.834], [6.881, 8.095, 11.693], [3.714, 4.43, 1.128], [10.743, 1.491, 8.32], [0.893, 2.853, 10.892], [2.749, 8.167, 1.639], [10.407, 0.701, 0.614], [11.169, 5.882, 1.387], [0.011, 10.081, 7.508], [3.595, 8.601, 7.071], [8.789, 4.012, 10.674], [2.114, 1.225, 7.509], [6.864, 0.79, 2.658], [6.868, 11.249, 11.097], [8.838, 9.317, 9.795], [9.888, 2.216, 3.951], [1.821, 10.382, 1.736], [3.098, 0.052, 5.643], [3.23, 1.408, 3.492], [10.057, 9.139, 4.652], [5.39, 11.104, 6.36], [7.123, 11.467, 4.738], [10.487, 7.126, 3.314], [6.999, 2.166, 11.238], [3.459, 0.201, 9.213], [8.771, 2.406, 7.283], [5.402, 2.317, 3.62], [5.695, 11.214, 1.238], [4.477, 8.117, 11.779], [8.664, 6.85, 5.664], [5.269, 3.037, 6.768], [4.7, 3.092, 11.277]]}}, "structure_relaxed_by_dft": {"cubic_cell_side_angstrom": 11.905, "positions_angstrom": {"B": [[7.813, 4.691, 2.192], [11.118, 7.539, 9.744], [9.446, 0.784, 6.726], [10.985, 10.95, 4.949], [10.178, 0.557, 5.179], [10.205, 2.267, 1.983], [3.68, 6.507, 7.244], [6.24, 6.512, 4.543], [3.258, 2.964, 7.277], [8.852, 4.078, 6.287], [9.09, 11.468, 7.689], [8.377, 0.905, 5.352], [0.366, 1.046, 7.383], [6.353, 7.999, 6.63], [3.583, 6.746, 9.825], [5.932, 4.492, 4.553], [7.785, 2.535, 5.171], [9.088, 6.854, 9.646], [3.369, 4.29, 6.445], [8.211, 6.605, 11.076], [8.643, 4.867, 3.837], [10.921, 9.516, 11.453], [11.156, 0.105, 6.561], [2.706, 4.316, 8.39], [10.303, 8.436, 7.405], [6.879, 5.413, 3.422], [1.151, 3.95, 9.179]], "C": [[7.06, 7.704, 5.238], [4.078, 5.559, 6.089], [6.236, 3.026, 5.209], [6.949, 9.201, 10.111], [5.383, 9.196, 7.069], [11.823, 8.378, 10.803], [5.078, 5.647, 5.096], [4.162, 8.207, 9.851], [8.33, 5.564, 9.624], [3.393, 5.804, 8.633], [9.847, 7.962, 8.874], [6.107, 4.05, 8.254], [8.959, 3.656, 4.779], [0.397, 5.225, 9.336]], "N": [[9.359, 6.13, 4.186], [11.725, 6.253, 9.403], [9.561, 9.762, 11.161], [8.822, 10.579, 8.558], [9.786, 8.051, 6.145], [8.352, 5.399, 6.682], [6.502, 7.145, 7.848]], "Si": [[1.878, 9.775, 5.909], [3.402, 0.104, 1.42], [2.024, 3.219, 2.598], [0.888, 7.419, 0.232], [5.786, 8.475, 8.837], [0.753, 9.906, 9.841], [7.654, 9.17, 4.058], [5.795, 0.368, 8.633], [10.48, 2.34, 10.657], [8.636, 10.964, 0.178], [0.789, 10.411, 3.985], [4.579, 4.393, 9.322], [5.703, 4.218, 2.411], [2.938, 1.375, 11.257], [8.975, 5.636, 0.777], [7.284, 5.556, 8.096], [7.241, 9.497, 1.611], [11.839, 3.523, 1.533], [0.104, 11.053, 0.157], [8.17, 2.638, 1.675], [2.997, 9.591, 9.158], [2.901, 6.201, 11.84], [7.044, 2.449, 8.923], [6.871, 8.01, 11.647], [3.656, 4.415, 1.28], [11.577, 2.534, 8.52], [0.921, 2.902, 11.036], [2.812, 8.207, 1.576], [10.306, 0.777, 0.567], [11.267, 5.935, 1.41], [11.801, 10.041, 7.342], [3.545, 8.593, 7.047], [8.766, 4.227, 10.842], [2.384, 1.157, 7.371], [6.806, 0.728, 2.583], [6.648, 11.057, 10.656], [8.795, 9.317, 9.665], [9.935, 2.192, 4.028], [1.699, 10.375, 1.708], [3.248, 11.791, 5.609], [3.238, 1.302, 3.513], [10.011, 9.127, 4.69], [5.483, 11.033, 6.473], [7.114, 11.397, 4.668], [10.51, 7.079, 3.359], [6.999, 2.732, 11.336], [3.493, 0.104, 9.242], [9.148, 2.545, 7.636], [5.391, 2.232, 3.657], [5.646, 11.237, 0.997], [4.462, 8.054, 11.718], [8.642, 6.79, 5.663], [5.259, 3.175, 6.811], [4.579, 3.178, 11.348]]}}, "run_times": ["melt and quenches on learned NEPs in LAMMPS, and an anneal on PET-MAD-S 1.6, 6 runs (98 to 102 atoms): 5,712 to 9,051 s each on 4 vCPUs (AMD EPYC).", "r²SCAN+rVV10 relaxation in VASP, 6 runs (98 to 102 atoms): 928 to 3,614 s each on 16 vCPUs (AMD EPYC).", "r²SCAN response to a field in VASP, with no result, 2 runs: 95 to 6,947 s each on 16 vCPUs (AMD EPYC).", "r²SCAN+rVV10 elastic constants in VASP, 5 runs (98 to 102 atoms): 710 to 2,274 s each on 16 vCPUs (AMD EPYC, Intel Xeon).", "HSE06 levels in VASP, 4 runs (98 to 102 atoms): 91 to 124 s each on 16 vCPUs (AMD EPYC, Intel Xeon).", "r²SCAN optical spectrum in VASP, 4 runs (98 to 102 atoms): 363 to 687 s each on 16 vCPUs (AMD EPYC, Intel Xeon).", "r²SCAN response to a field in VASP, 2 runs (98 to 102 atoms): 2,573 to 2,962 s each on 16 vCPUs (AMD EPYC, Intel Xeon).", "a step, with no result, 2 runs: 12,950 to 13,525 s each on 16 vCPUs (AMD EPYC, Intel Xeon).", "r²SCAN+rVV10 force constants in VASP, 2 runs (98 to 102 atoms): 719 to 914 s each on 16 vCPUs (AMD EPYC).", "r²SCAN+rVV10 elastic constants in VASP, with no result: 510 s on 16 vCPUs (AMD EPYC)."]}